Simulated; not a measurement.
{"formula": "Sr2Ag3InGa4", "space_group": "P-4m2", "property": "electric field gradients and quadrupole couplings", "method": {"name": "r²SCAN", "program": "dft", "known_error": "In our tests on 74 crystals, 83 quadrupole couplings of various elements lay typically 10% from the measured ones, and within 25% four times in five, though small ones can be far off."}, "notes": ["The gradients are for atoms at rest. Vzz is the tensor's principal value of largest size. A coupling is the size of eQVzz/h, for the isotope's tabulated quadrupole moment Q (Stone, IAEA, INDC(NDS)-0833, 2021). A site's number counts its element's sites in the structure's order.", "Spin–orbit coupling is left out, which can move the gradients at and beside In. In our tests it moved some heavy elements' by next to nothing, and Bi's in Bi₂Se₃ by over half."], "caution": "Some of these results are doubtful; see the notes after them.", "values": {"sites": {"Sr": {"Vzz_1e21_V_per_m2": 2.49, "asymmetry": 0.36, "isotope": "87Sr", "quadrupole_coupling_size_MHz": 18.3, "highest_NQR_line_MHz": 3.02}, "Ag1": {"Vzz_1e21_V_per_m2": -1.21, "asymmetry": 0.0}, "Ag2": {"Vzz_1e21_V_per_m2": -2.09, "asymmetry": 0.39}, "In": {"Vzz_1e21_V_per_m2": -4.93, "asymmetry": 0.0, "isotope": "115In", "quadrupole_coupling_size_MHz": 92.1, "highest_NQR_line_MHz": 15.3}, "Ga1": {"Vzz_1e21_V_per_m2": -3.74, "asymmetry": 0.0, "Vzz_axis": "along c", "isotope": "69Ga", "quadrupole_coupling_size_MHz": 15.5, "highest_NQR_line_MHz": 7.74}, "Ga2": {"Vzz_1e21_V_per_m2": -3.28, "asymmetry": 0.0, "Vzz_axis": "along c", "isotope": "69Ga", "quadrupole_coupling_size_MHz": 13.6, "highest_NQR_line_MHz": 6.79}, "Ga3": {"Vzz_1e21_V_per_m2": 1.63, "asymmetry": 0.11, "Vzz_axis": "at right angles to c", "isotope": "69Ga", "quadrupole_coupling_size_MHz": 6.73, "highest_NQR_line_MHz": 3.37}}}, "structure": {"cell": {"a": 4.458, "c": 11.248}, "sites": [["Sr", "2g", 0, 0.5, 0.256], ["Ag", "1a", 0, 0, 0], ["Ag", "2g", 0, 0.5, 0.6276], ["In", "1b", 0.5, 0.5, 0], ["Ga", "1c", 0.5, 0.5, 0.5], ["Ga", "1d", 0, 0, 0.5], ["Ga", "2g", 0, 0.5, 0.8572]], "relaxed_in": "r²SCAN", "starting_structure": "a calculated one from the Alexandria database"}, "ground_state": {"method": "r²SCAN", "program": "dft", "energy_above_hull_meV_per_atom": 40, "magnetic_order": "none"}, "notes_on_the_results": {"notes": ["At Ga3, a coarser mesh of k-points changes the gradient by 8%.", "By Löwdin's projections, Ga1's p orbital along the axis of Vzz holds 0.87 electrons, and the two across it 0.71 each on average; Ga2's p orbital along the axis of Vzz holds 0.86 electrons, and the two across it 0.71 each on average; Ga3's p orbital along the axis of Vzz holds 0.83 electrons, and the two across it 0.79 each on average. These counts move charge from anions to cations, so they compare only between sites with like neighbours, and to about 0.03 electron. In our tests an imbalance of under 0.2 electron followed the gradient poorly.", "At Sr, Ag1, Ag2 and In, a coarser mesh of k-points may change the gradient by up to a quarter, or by 0.04 × 10²¹ V/m² where it is small."]}, "run_times": {"this_property": ["r²SCAN single point with electric field gradients (10 atoms, 1,690 k-points): 27 s on 16 vCPUs (AMD EPYC).", "r²SCAN single point with electric field gradients (10 atoms, 784 k-points): 55 s on 4 vCPUs (AMD EPYC).", "r²SCAN single point (10 atoms, 384 k-points): 49 s on 4 vCPUs (AMD EPYC).", "Together these used 14 vCPU-minutes."]}}